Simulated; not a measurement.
{"title": "Dissociative adsorption, on bare Al(111): MoO₂Cl₂ dissociates at its bond to O", "sort": "dissociative adsorption", "process": "Steps of this sort occur in chemical vapour and atomic layer deposition. These molecules and this surface are one of many combinations that were calculated for comparison, and need not be a working process.", "equation": "MoO₂Cl₂ → MoOCl₂* + O*", "notation": "A star marks what is bound to the surface.", "surface": "bare Al(111)", "molecules": ["MoO₂Cl₂, dichlorodioxomolybdenum"], "series": [{"series": "on several surfaces: MoO₂Cl₂ dissociates at its bond to O", "what_changes": "the surface", "here": "bare Al(111)"}, {"series": "on bare Al(111): MoO₂Cl₂ dissociates at its bond to L", "what_changes": "which ligand L reacts", "here": "O"}], "method": {"slab": "The slab was cut from the bulk crystal, with 4 atomic layers. The lowest 2 are held at the bulk's places. The cell has r²SCAN+rVV10's own lattice constants. For this record DFT relaxed all but the 32 held atoms of the slab's 64 (Al₆₄), in a periodic cell of 11.28 by 11.28 Å at 120° (1.10 nm²) that is 22.5 Å high.", "dft": "Plane-wave PAW DFT in our DFT code, with a cutoff of 540 eV (around which the plane waves fade out), a 3×3 mesh of k-points centred on Γ, Gaussian smearing of 0.2 eV and a dipole correction. Each gas is one molecule in a box, at the same cutoff. Structures were converged on r²SCAN+rVV10's own forces, to 0.03 eV/Å unless a doubt says otherwise, by our optimiser, in which a learned potential only chooses the next point. Each energy is then a single point with a search for lower electronic states, magnetic ones included. The values in rev-vdW-DF2 and RPBE are such single points on r²SCAN+rVV10's structures, and not those methods' own minima or saddles. RPBE has no dispersion term, so can put a state that dispersion binds, as it does a large adsorbed molecule, far too high.", "search": "Paths were searched with the potential PET-MAD (PET-MAD-S 1.6, learned from r²SCAN without spin), with D3(BJ) added. From 6 choices of reacting atoms it relaxed 224 poses with the bonds half made, tried to climb from 34 of them to saddles, and drove the bonds from 20 other starts, and found 15 paths, repeats included. The choices were of these sorts: over one Al atom; with the molecule's Mo brought to an Al atom bonded to nine Al, and its O to an Al atom bonded to nine Al; with only the ligand brought to an Al atom bonded to nine Al. A second learned potential made 192 further searches for saddles and relaxed 200 poses of the adsorbed gas. The path that is given began as the second potential's proposal. 2 of the lowest paths were then tried in DFT. The record gives one that runs downhill from the gas if there is one, and otherwise the lowest, preferring those without side reactions. Each saddle has a negative curvature in DFT, and was followed down on both sides. A lower path, or another reaction altogether, may exist. Any barrier between the gas and the path's start wasn't searched for in DFT.", "zero_point_terms": "They are harmonic, from the vibrations of 7 atoms at and around the reacting bonds, with all the others held. Each is for r²SCAN+rVV10's own states, and needn't suit a method whose value is between others. ", "warnings": "The optimiser's points go through the program's interface for dynamics, which can warn of a trajectory's energy whenever the search jumps to an unrelated structure. A real change of electronic state at a given structure shows against its single point, and is then listed as a doubt."}, "known_errors": ["This sort of step missed our check against measurements. Against 10 barriers from the gas to the dissociation of H₂, CH₄ and NH₃ on elemental metals, derived from experiments, r²SCAN+rVV10 was off by 0.34 eV on average (55% of their mean size), and too low in 9. Of 24 differences over 0.3 eV between those cases, r²SCAN+rVV10 had the right sign in 24, and was off by 0.26 eV (35%) on average. Most of the references are for a rigid face, where ours relaxes. That of H₂ on Ru is on the way in from the gas, where ours is a later saddle. No precursor was checked.", "In 97 random steps of this kind, searched with one potential, a second search with twice the tries found a path more than 0.1 eV lower, or one with no barrier, in 16, where barriers averaged 0.9 eV. Three slower ones hadn't ended, and neither search can find a mechanism that wasn't among its routes.", "On our structures, mostly of non-metals, VASP's single points repeated 133 of r²SCAN+rVV10's barriers to 0.008 eV on average (1% of their mean size), and 159 reaction energies to 0.012 eV (1%). A finer k-mesh moved such values by under 0.01 eV on average (under 1%), and by 0.17 eV at most.", "Energies are electronic ones, extrapolated to no smearing, with no zero-point, thermal or entropy terms and no spin–orbit coupling. They hold for this slab and coverage, and the slab's size wasn't varied for this case."], "doubts": ["Some of these results are doubtful; see the notes after them."], "reacting_bonds": {"site_and_mechanism": "with the molecule's Mo brought to an Al atom bonded to nine Al, and its O to an Al atom bonded to nine Al", "bonds_to_break": ["Mo65–O66"], "pairs_that_the_search_drew_together": ["Mo65–Al51", "O66–Al52"]}, "outcome": "One saddle was found on the path.", "values": [{"quantity": "barrier, for a later part of the step, with further reactions", "definition": "The energy of the saddle less that of the path's start. It isn't that of the equation as written, since other bonds have changed too (in the path's start, Al51–O67, Al52–Mo65, Al55–Mo65, Al56–Mo65, Al62–O67, Al63–Mo65 and Al63–O67 formed, and Mo65–O67 lengthened by over a fifth).", "eV": {"r²SCAN+rVV10": 0.08, "rev-vdW-DF2": 0.07, "RPBE": 0.08}, "agreement": "The slab's 2 methods with dispersion span 0.01 eV.", "zero_point_term_to_add_eV": {"r²SCAN+rVV10": -0.02}}, {"quantity": "saddle's energy from the gas, for a later part of the step", "definition": "The energy of the saddle less that of the reactants apart. It's negative where the saddle lies below the gas's level.", "eV": {"r²SCAN+rVV10": -2.95, "rev-vdW-DF2": -2.92, "RPBE": -1.1}, "agreement": "The slab's 2 methods with dispersion agree on the sign, and span 0.03 eV, or 1% of r²SCAN+rVV10's value. RPBE, without dispersion, has the same sign as r²SCAN+rVV10.", "zero_point_term_to_add_eV": {"r²SCAN+rVV10": 0.01}}, {"quantity": "reverse barrier, for a part of the step, with further reactions", "definition": "The energy of the saddle less that of the path's end. It isn't that of the equation as written, since other bonds have changed too (in the path's end, Al50–Mo65, Al51–O67, Al52–Mo65, Al55–Mo65, Al56–Mo65, Al62–O67 and Al63–O67 formed, and Mo65–O67 parted).", "eV": {"r²SCAN+rVV10": 1.14, "rev-vdW-DF2": 1.13, "RPBE": 1.11}, "agreement": "The slab's 2 methods with dispersion span 0.01 eV, or 1% of r²SCAN+rVV10's value.", "zero_point_term_to_add_eV": {"r²SCAN+rVV10": -0.02}}, {"quantity": "reaction energy, with further reactions", "definition": "The energy of the path's end less that of the reactants apart. It's negative where the step releases energy. The product is the minimum in which this path ends, and may not be the lowest. It isn't that of the equation as written, since other bonds have changed too (in the path's end, Al50–Mo65, Al51–O67, Al52–Mo65, Al55–Mo65, Al56–Mo65, Al62–O67 and Al63–O67 formed, and Mo65–O67 parted).", "eV": {"r²SCAN+rVV10": -4.1, "rev-vdW-DF2": -4.04, "RPBE": -2.21}, "agreement": "The slab's 2 methods with dispersion agree on the sign, and span 0.06 eV, or 1% of r²SCAN+rVV10's value. RPBE, without dispersion, has the same sign as r²SCAN+rVV10.", "zero_point_term_to_add_eV": {"r²SCAN+rVV10": 0.03}}, {"quantity": "reaction energy to the lowest product found", "definition": "The same equation's energy, to the lowest product of a separate search over sites and conformers, which a learned potential proposed and DFT relaxed. No path to that product was calculated. This case's series take this value. Its route or site, before it relaxed: with the molecule's Mo brought to an Al atom bonded to nine Al, and its O to an Al atom bonded to nine Al. In it Mo65 is bonded to O67, Cl69, Cl68, Al55, Al50, Al51 and Al54; O66 is bonded to Al51, Al52 and Al56.", "eV": {"r²SCAN+rVV10": -3.88, "rev-vdW-DF2": -3.63, "RPBE": -2.09}, "agreement": "The slab's 2 methods with dispersion agree on the sign, and span 0.25 eV, or 6% of r²SCAN+rVV10's value. RPBE, without dispersion, has the same sign as r²SCAN+rVV10."}], "notes": ["No rate is given, since the barrier or the vibrations that were calculated don't support one."], "states": {"about": "All of these are r²SCAN+rVV10's, unless a key names another method. An atom's number is its place in the cell, and a bonded neighbour is any atom within about 1.3 times the sum of the covalent radii, which at a saddle can be a mere contact. Energies count from the surface before the step, with any arriving gas far away. An imaginary wavenumber is from DFT's curvature along a direction that the optimiser's model gave, so its size is a lower limit. Bader's charges are left out where their basins were doubtful, and on a slab with covalent bonds between like atoms, where their signs can mislead. Löwdin's are on another scale, and are too positive by the electrons that their orbitals miss, as their mean shows. Atoms' moments are Hirshfeld's. Where a molecule has no bound empty level, its LUMO is a state of its box. The dipole is the whole cell's, and is positive where its positive end is on top.", "in_order": [{"state": "the surface before the step", "is": "a minimum", "bonded_neighbours_Å": {"Al51": "9 Al at 2.82 to 2.83", "Al52": "9 Al at 2.82 to 2.83"}, "loewdin_charges_e": {"Al51": 0.05, "Al52": 0.05, "mean of all atoms": 0.05}, "work_function_eV": 4.14, "dipole_e_Å": 0.0}, {"state": "the arriving gas", "is": "a molecule of MoO₂Cl₂", "lengths_Å": {"Mo65–O66": 1.68}, "bonded_neighbours_Å": {"Mo65": "O66 1.68, O67 1.68, Cl69 2.25, Cl68 2.25", "O66": "Mo65 1.68"}, "bader_charges_e": {"Mo65": 2.46, "O66": -0.75}, "loewdin_charges_e": {"Mo65": 1.56, "O66": -0.41, "mean of all atoms": 0.04}, "homo_lumo_gap_eV": {"r²SCAN+rVV10": 4.18}}, {"state": "the path's start", "is": "a minimum", "energy_eV": -3.03, "lengths_Å": {"Mo65–O66": 2.14, "Mo65–Al51": 2.44, "O66–Al52": 1.79}, "bonded_neighbours_Å": {"Al51": "O67 1.92, Mo65 2.44, 8 Al at 2.55 to 3.02", "Al52": "O66 1.79, Cl68 2.30, Mo65 2.57, Al49 2.65, Al53 2.74, Al56 2.83", "Mo65": "O66 2.14, O67 2.26, Al51 2.44, Al56 2.57, Al52 2.57, Al55 2.93, Al63 3.13, Cl69 2.53, Cl68 2.53", "O66": "Al52 1.79, Al63 1.80, Mo65 2.14"}, "loewdin_charges_e": {"Al51": 0.16, "Al52": 0.59, "Mo65": 0.66, "O66": -0.77, "mean of all atoms": 0.05}, "moments_muB": {"cell": 0.8, "Al51": 0.0, "Al52": 0.0, "Mo65": 0.73, "O66": 0.02}, "work_function_eV": 4.4, "dipole_e_Å": -0.18, "other_bonds_since_the_reactants": "Al51–O67, Al52–Mo65, Al52–Cl68, Al55–Mo65, Al55–Cl69, Al56–Mo65, Al62–O67, Al63–Mo65 and 2 more formed, and Mo65–O67 lengthened by over a fifth, and Al35–Al52, Al36–Al52, Al38–Al55, Al39–Al55, Al40–Al52, Al43–Al55, Al51–Al52 and Al52–Al64 parted"}, {"state": "the saddle", "is": "a saddle", "energy_eV": -2.95, "lengths_Å": {"Mo65–O66": 2.31, "Mo65–Al51": 2.45, "O66–Al52": 1.81}, "imaginary_wavenumber_per_cm": 144, "bonded_neighbours_Å": {"Al51": "O67 1.94, Mo65 2.45, 8 Al at 2.55 to 3.01", "Al52": "O66 1.81, Cl68 2.30, Mo65 2.52, Al49 2.61, Al53 2.72, Al56 2.80, Al64 3.09", "Mo65": "O67 2.21, O66 2.31, Al51 2.45, Al52 2.52, Al56 2.59, Al55 2.94, Al63 3.14, Cl68 2.52, Cl69 2.52", "O66": "Al63 1.80, Al52 1.81, Al64 2.39, Mo65 2.31"}, "loewdin_charges_e": {"Al51": 0.14, "Al52": 0.56, "Mo65": 0.59, "O66": -0.79, "mean of all atoms": 0.05}, "work_function_eV": 4.44, "dipole_e_Å": -0.2, "other_bonds_since_the_reactants": "Al51–O67, Al52–Mo65, Al52–Cl68, Al55–Mo65, Al55–Cl69, Al56–Mo65, Al62–O67, Al63–Mo65 and 3 more formed, and Mo65–O67 lengthened by over a fifth, and Al35–Al52, Al36–Al52, Al38–Al55, Al39–Al55, Al40–Al52, Al43–Al55, Al51–Al52 and Al52–Al63 parted"}, {"state": "the path's end", "is": "a minimum", "energy_eV": -4.1, "lengths_Å": {"Mo65–O66": 3.84, "Mo65–Al51": 2.39, "O66–Al52": 1.82}, "bonded_neighbours_Å": {"Al51": "O67 1.93, Mo65 2.39, 8 Al at 2.51 to 3.00", "Al52": "O66 1.82, Cl68 2.26, Al56 2.75, Al53 2.76, Al51 3.00, Al63 3.14, Mo65 2.78", "Mo65": "Al51 2.39, Al55 2.57, Al56 2.63, Al52 2.78, Al50 2.86, Cl69 2.47, Cl68 2.57, O67 2.49", "O66": "Al52 1.82, Al63 1.83, Al64 1.83"}, "loewdin_charges_e": {"Al51": 0.17, "Al52": 0.63, "Mo65": 0.42, "O66": -0.81, "mean of all atoms": 0.05}, "work_function_eV": 4.48, "dipole_e_Å": -0.24, "other_bonds_since_the_reactants": "Al50–Mo65, Al51–O67, Al52–Mo65, Al52–Cl68, Al55–Mo65, Al55–Cl69, Al56–Mo65, Al62–O67 and 3 more formed, and Al35–Al52, Al36–Al52, Al38–Al55, Al39–Al55, Al40–Al52, Al49–Al52, Al51–Al55 and Mo65–O67 parted"}]}, "structures": {"about": "Positions in Å of the reacting groups and the atoms that hold them, with the vacuum along +z. The slab is periodic in its plane, so two bonded atoms may be printed a cell apart. The minima and saddles are r²SCAN+rVV10's.", "the path's start": "Al50 4.31 -0.94 12.83; Al51 3.03 1.43 12.50; Al52 1.50 4.70 14.18; Al55 5.43 1.70 13.70; Al56 3.98 4.05 12.98; Al62 1.43 -0.84 12.92; Al63 0.12 1.82 13.19; Al64 -1.59 4.19 12.85; Mo65 2.79 2.52 14.67; O66 0.75 3.08 14.31; O67 1.66 0.83 13.70; Cl68 2.59 4.53 16.20; Cl69 4.84 1.72 15.91", "the saddle": "Al50 4.28 -0.89 12.84; Al51 2.98 1.45 12.50; Al52 1.39 4.70 14.03; Al55 5.29 1.74 13.81; Al56 3.92 4.06 13.00; Al62 1.42 -0.87 12.93; Al63 0.03 1.70 13.05; Al64 -1.44 4.15 12.94; Mo65 2.59 2.57 14.64; O66 0.44 3.16 14.01; O67 1.57 0.84 13.70; Cl68 2.18 4.51 16.18; Cl69 4.60 1.85 15.98", "the path's end": "Al50 4.31 -0.48 13.15; Al51 2.68 1.64 12.36; Al52 1.80 3.96 14.04; Al55 5.97 1.68 13.64; Al56 4.33 3.85 12.98; Al62 1.39 -0.83 12.97; Al63 -0.09 1.64 13.06; Al64 -1.27 4.21 12.94; Mo65 3.59 1.89 14.56; O66 0.12 3.33 13.74; O67 1.48 0.90 13.68; Cl68 2.21 3.34 16.18; Cl69 5.63 2.23 15.91"}, "notes_on_the_results": {"doubts": ["Off the path, the search met a minimum at -3.54 eV in r²SCAN+rVV10, in which bonds have already changed (Al50–Mo65, Al55–Mo65, Al55–O67, Al56–Mo65, Al56–O67 and Al60–O67 formed, and Mo65–O66 and Mo65–O67 parted). So there may be an easier way, and no value counts from it.", "At the path's start Mo65–O66 lengthened by over a fifth already. No saddle was located for that, and one may lie higher.", "By the path's start, Al51–O67, Al52–Mo65, Al55–Mo65, Al56–Mo65, Al62–O67, Al63–Mo65 and Al63–O67 formed, and Mo65–O67 lengthened by over a fifth too. The equation doesn't show that, and the energies include it.", "By the path's end, Al50–Mo65 formed too. The equation doesn't show that, and the energies include it.", "One of the potential's lowest adsorbed complexes reacted as DFT relaxed it, by this step or another, so there may be a way with no barrier, or a deeper well before the saddle.", "The single point of the path's start has a force of 0.56 eV/Å, where the run that made its structure had 0.03. That run had no spin, and the single point has moments."]}, "run_times": ["search for the step's paths with the learned potential PET-MAD and D3(BJ) (69 atoms): 4,018 s on 16 vCPUs (AMD EPYC).", "first guesses at the step's saddles with the learned potential PET-MAD and D3(BJ) (69 atoms): 402 s on 16 vCPUs (AMD EPYC).", "searches for saddles and their ends with a learned potential, and not DFT, 3 runs (69 atoms): 11 to 288 s each on one shared H100.", "turning groups about their bonds, with no energies: 2 s on 4 vCPUs (AMD EPYC).", "relaxations with a learned potential, and not DFT, 2 runs (69 atoms): 19 to 51 s each on one shared H100.", "checks of the proposed structures with the learned potential PET-MAD and D3(BJ), 2 runs (69 atoms): 16 to 96 s each on 8 vCPUs (Intel Xeon).", "r²SCAN+rVV10 relaxation in our DFT code, with the learned potential PET-MAD choosing the steps, 14 runs (64 to 69 atoms): 40 to 547 s each on 16 vCPUs (AMD EPYC, Intel Xeon).", "r²SCAN+rVV10 single point in our DFT code, with a search for lower electronic states, 17 runs (64 to 69 atoms): 144 to 395 s each on 16 vCPUs (AMD EPYC, Intel Xeon).", "r²SCAN+rVV10 relaxation of a molecule in our DFT code, with the learned potential PET-MAD choosing the steps (5 atoms): 17 s on 8 vCPUs (AMD EPYC).", "r²SCAN+rVV10 single point of a molecule in our DFT code, with a search for lower electronic states (5 atoms): 25 s on 8 vCPUs (AMD EPYC).", "r²SCAN+rVV10 search for saddles and their ends in our DFT code, with the learned potential PET-MAD choosing the steps (69 atoms): 2,075 s on 16 vCPUs (AMD EPYC).", "search for the lowest product with the learned potential PET-MAD and D3(BJ) (69 atoms): 228 s on 16 vCPUs (AMD EPYC).", "rev-vdW-DF2 single point in our DFT code, with a search for lower electronic states, 3 runs (64 to 69 atoms): 109 to 191 s each on 16 vCPUs (AMD EPYC, AMD EPYC 9755).", "RPBE single point in our DFT code, with a search for lower electronic states, 3 runs (64 to 69 atoms): 80 to 162 s each on 16 vCPUs (AMD EPYC, AMD EPYC 9755).", "rev-vdW-DF2 single point of a molecule in our DFT code, with a search for lower electronic states (5 atoms): 18 s on 8 vCPUs (AMD EPYC).", "RPBE single point of a molecule in our DFT code, with a search for lower electronic states (5 atoms): 9 s on 8 vCPUs (AMD EPYC).", "rev-vdW-DF2 single points on 3 structures in our DFT code, with a search for lower electronic states (69 atoms): 208 s on 16 vCPUs (AMD EPYC).", "RPBE single points on 3 structures in our DFT code, with a search for lower electronic states (69 atoms): 196 s on 16 vCPUs (AMD EPYC).", "r²SCAN+rVV10 force constants by finite differences in our DFT code, 5 runs (64 to 69 atoms): 75 to 2,938 s each on 16 vCPUs (AMD EPYC, AMD EPYC 9755, Intel Xeon).", "r²SCAN+rVV10 force constants by finite differences in our DFT code (5 atoms): 70 s on 8 vCPUs (AMD EPYC)."]}